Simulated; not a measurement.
{"formula": "Nb2VRu3", "space_group": "P4/mmm", "property": "plasma frequency and Fermi velocity", "method": {"name": "r²SCAN", "program": "The DFT code and BoltzTraP2 26.3.1", "known_error": "In our tests on 28 metals, its plasma frequencies missed the measured ones by 13% in the median and were mostly too high, most of all in the magnets Fe and FeSn, at 1.7 and 2.6 times the measured."}, "notes": ["BoltzTraP2 interpolated the bands from 1360 irreducible k-points. The sums over the Fermi surface are at 300 K, without spin–orbit coupling. The plasma frequency is Drude's, unscreened. All electrons are taken to have one mean free path λ, which isn't calculated. Correlations that make electrons heavier are left out."], "structure": {"cell": {"a": 2.972, "c": 10.164}, "sites": [["Nb", "2g", 0, 0, 0.3268], ["V", "1a", 0, 0, 0], ["Ru", "1d", 0.5, 0.5, 0.5], ["Ru", "2h", 0.5, 0.5, 0.1419]], "relaxed_in": "r²SCAN", "starting_structure": "a calculated one from the Alexandria database"}, "values": {"plasma_frequency_eV": 4.68, "rms_fermi_velocity_1e5_m_per_s": 3.59, "resistivity_times_mean_free_path_1e-16_ohm_m2": 8.87, "lowest_plasma_frequency_eV": 3.31, "highest_plasma_frequency_eV": 5.24, "resistivity_times_mean_free_path_along_best_axis_1e-16_ohm_m2": 7.37, "resistivity_times_mean_free_path_along_worst_axis_1e-16_ohm_m2": 15.0}, "ground_state": {"method": "r²SCAN", "program": "dft", "energy_above_hull_meV_per_atom": 57, "magnetic_order": "none"}, "notes_on_the_results": {"notes": ["The plasma frequency is 5.24 eV in the ab plane and 3.31 along c, with a root mean square of 4.68. On their own k-mesh, these sums have 0.98 states per eV and atom at the Fermi level.", "The resistivity times λ is 7.37 × 10⁻¹⁶ Ω m² in the ab plane and 15.0 along c, with a harmonic mean of 8.87."]}, "run_times": {"this_property": ["r²SCAN single point with band energies, 5 runs (6 atoms, 484 k-points): from 9 s (bands at 90 k-points) to 63 s (bands at 320 k-points) on 4 vCPUs (Intel Xeon), summing to 2.5 min.", "r²SCAN single point with band energies, 2 runs (6 atoms, 484 k-points): 5 s (bands at 540 k-points) and 10 s (bands at 1,360 k-points) on 16 vCPUs (AMD EPYC).", "BoltzTraP2, band interpolation and Boltzmann transport, 4 runs (6 atoms, 10 bands): from 10 s (90 irreducible k-points) to 20 s (1,360 irreducible k-points) on 4 vCPUs (AMD EPYC), summing to 53 s.", "Together these used 18 vCPU-minutes."]}}